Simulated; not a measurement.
{"formula": "NiRu2Ir6", "space_group": "C2/m", "property": "Mössbauer parameters", "of": {"nucleus": "99Ru"}, "method": {"name": "r²SCAN", "program": "dft", "known_error": "In our tests its isomer shifts missed 11 measured ones by 0.06 mm/s on average, of a range of 1.9."}, "notes": ["The parameters are for atoms at rest. Velocities are for the γ ray of 89.4 keV. The coupling is eQVzz, for the excited level's tabulated quadrupole moment Q of +231 mb (Stone, IAEA, INDC(NDS)-0833, 2021).", "The isomer shift is against Ru metal, from the density at the nucleus by a straight line that is fitted to the measured shifts of 11 sites. Four of those are complex ions, which we calculated in salts of our own choice. We haven't compared this nucleus's calculated couplings with measured ones.", "Spin–orbit coupling is left out, which can move the gradients at and beside Ir. In our tests it moved some heavy elements' by next to nothing, and Bi's in Bi₂Se₃ by over half."], "values": {"sites": {"Ru": {"isomer_shift_mm_per_s": -0.15, "quadrupole_coupling_mm_per_s": -0.14, "Vzz_1e21_V_per_m2": -1.76, "asymmetry": 0.0, "Vzz_axis": "at 43° to its shortest bond (to Ir)"}}}, "structure": {"cell": {"a": 8.509, "b": 3.791, "c": 8.057, "beta": 108.5}, "sites": [["Ni", "2a", 0, 0, 0], ["Ru", "4i", 0.3324, 0, 0.7813], ["Ir", "4i", 0.0004, 0, 0.3312], ["Ir", "4i", 0.3292, 0, 0.4408], ["Ir", "4i", 0.3328, 0, 0.1073]], "relaxed_in": "r²SCAN", "starting_structure": "a calculated one from the Alexandria database"}, "ground_state": {"method": "r²SCAN", "program": "dft", "energy_above_hull_meV_per_atom": 30, "magnetic_order": "none"}, "notes_on_the_results": {"notes": ["By Löwdin's projections, Ru's d orbitals hold 7.23 electrons, and dxy + dx²−y² − (dxz + dyz)/2 − dz² is +0.02, with z along the axis of Vzz. These counts move charge from anions to cations, so they compare only between sites with like neighbours, and to about 0.03 electron. A positive imbalance makes Vzz more positive, but uneven p orbitals, which aren't counted, often outweigh it."]}, "run_times": {"this_property": ["r²SCAN single point with electric field gradients, 2 runs (9 atoms): 30 s (1,701 k-points) and 50 s (3,456 k-points) on 16 vCPUs (AMD EPYC).", "r²SCAN single point (9 atoms, 735 k-points): 22 s on 16 vCPUs (AMD EPYC).", "Together these used 27 vCPU-minutes."]}}